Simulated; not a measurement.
{"formula": "RbVBr3", "space_group": "P6_3/mmc", "property": "electric field gradients and quadrupole couplings", "method": {"name": "r²SCAN+U+rVV10 (U = 1 eV on V)", "program": "dft", "known_error": "In our tests on 74 crystals, none a known magnet or with a U, 83 quadrupole couplings lay typically 10% from the measured ones, but small ones can be far off, and in four salts with nearly degenerate d orbitals Fe's Mössbauer splittings were mostly 1.6 to 3 times too large."}, "notes": ["The gradients are for atoms at rest. Vzz is the tensor's principal value of largest size. A coupling is the size of eQVzz/h, for the isotope's tabulated quadrupole moment Q (Stone, IAEA, INDC(NDS)-0833, 2021).", "The gradients are those of the magnetic state, whose order, uneven filling of the orbitals or slight distortion can give a site a gradient or an asymmetry that the structure's symmetry forbids. Where it makes a site's atoms differ, the largest is given. An NQR line leaves out the hyperfine field of that order, which would split it.", "The remaining notes are on the crystal's structure and ground state.", "In our tests on five chlorides and bromides, the gap in r²SCAN with a U was up to 1.5 eV too narrow.", "r²SCAN+U+rVV10 can choose the wrong magnetic order, or give one to a crystal that really has none."], "values": {"sites": {"Rb": {"Vzz_1e21_V_per_m2": 1.49, "asymmetry": 0.0, "isotope": "87Rb", "quadrupole_coupling_size_MHz": 4.8, "highest_NQR_line_MHz": 2.4}, "V": {"Vzz_1e21_V_per_m2": -0.26, "asymmetry": 0.03, "isotope": "51V", "quadrupole_coupling_size_MHz": 0.328, "highest_NQR_line_MHz": 0.07}, "Br": {"Vzz_1e21_V_per_m2": -12.4, "asymmetry": 0.56, "Vzz_axis": "at right angles to c", "isotope": "79Br", "quadrupole_coupling_size_MHz": 92.8, "highest_NQR_line_MHz": 48.8}}}, "structure": {"cell": {"a": 7.388, "c": 6.256}, "sites": [["Rb", "2c", "1/3", "2/3", 0.25], ["V", "2a", 0, 0, 0], ["Br", "6h", 0.8343, 0.6686, 0.25]], "relaxed_in": "r²SCAN+U+rVV10 (U = 1 eV on V)", "starting_structure": "a measured one from the Crystallography Open Database"}, "ground_state": {"method": "r²SCAN+U+rVV10", "program": "dft", "energy_above_hull_meV_per_atom": 0, "magnetic_order": "antiferromagnetic"}, "notes_on_the_results": {"notes": ["By Löwdin's projections, Br's p orbital along the axis of Vzz holds 1.94 electrons, and the two across it 1.82 each on average. These counts move charge from anions to cations, so they compare only between sites with like neighbours, and to about 0.03 electron. In our tests an imbalance of under 0.2 electron followed the gradient poorly."]}, "run_times": {"this_property": ["r²SCAN+U+rVV10 single point with electric field gradients (20 atoms, 90 k-points, spin-polarised): 25 s on 16 vCPUs (AMD EPYC).", "r²SCAN+U+rVV10 single point (20 atoms, 90 k-points, spin-polarised): 41 s on 16 vCPUs (AMD EPYC).", "Together these used 18 vCPU-minutes."]}}